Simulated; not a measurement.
{"material": "amorphous GeO₂", "defect": "Sb in place of Ge", "method": "These results are calculated by density functional theory, in the hybrid HSE06 unless a key names another functional. The film is modelled by 6 periodic cells, with no surface, which were chosen from 11 for a low energy and a wide gap. First the learned potential PET-MAD-S 1.6 quenched them from the melt at about 60 K/ps, with springs to keep hot anions from pairing. r²SCAN then aged each by keeping whichever of over 100 local disturbances lowered it, and r²SCAN+rVV10 relaxed it to zero stress. Plain r²SCAN then relaxed its atoms once more. Each site is a random Ge atom of a cell. The film only relaxes about the defect, and isn't melted or annealed with it, so an impurity that was there during growth may be bonded otherwise. Our plane-wave PAW DFT code relaxed each charge at fixed volume and spin, first in r²SCAN (500 eV) from distorted starts and from the neighbouring charges' structures, and then in HSE06 (450 eV) from the best of those, at the k-point (¼, ¼, ¼), with Γ too for the band edges. Spin–orbit coupling and zero-point motion are left out. Charged cells have Kumagai and Oba's correction, and vertical levels that of Gake et al., both in our own code, with the film's dielectric constants from perturbation theory in r²SCAN, at Γ in one to three of its cells.", "known_error": "In our tests, mostly on vacancies, H and main-group guests in oxides and nitrides, a site's thermodynamic level in HSE06 moved by 0.05 eV in VASP at the same structures (root mean square), by 0.2 in a cell four times as large, and by 0.2 with 60% more starts, which moved a mean of six sites by 0.1. Most hardly moved, and a few by 1 eV or more. Those starts moved HSE06's vertical levels by 0.4 eV, and formation energies in both HSE06 and r²SCAN by 0.2, apart from two sites in Si₃N₄. Where we compared them, HSE06's gaps of such cells lay from about 1.5 eV under measured ones (SiO₂ and AlN) to about 1 over (Nb₂O₅), so whether a level near an edge is in a real film's gap isn't settled.", "check_against_measurements": "In HSE06, eleven vertical levels in amorphous oxides were 0.9 eV from measured absorption, photoemission and detrapping energies (root mean square), which misses our bar of 0.6, though an absorption also has the attraction that these leave out. The error in a change was 1.2 eV, against 2.1 for predicting none. HSE06's thermodynamic levels in two silicate glasses failed against redox potentials in melts: under 80% of pairs were in order, and changes were worse than predicting none. A melt compensates each charge and these cells don't, and the errors follow the defect's charge, by about 1 eV for each unit.", "definitions": "A level is the Fermi level at which two relaxed charges are equal in energy, whatever barrier lies between them. A vertical level keeps the atoms of its first charge, and has no attraction between electron and hole. Each method's edges are its own highest filled and lowest empty levels of the same cell with nothing added. They can be tail states, and they and the film's own traps can lie on the miscoordinated atoms that a fast quench leaves. U is the level at which a charge gains an electron less that at which it loses one. It is given only at sites where every carrier is on or beside the defect, and the spin on the Sb changes in both steps with no bond between anions made or broken, so its mean needn't be the difference of the mean levels. A carrier counts as spread if under about half of it lies in a sphere of 15 atoms' volume. So small a cell can't hold a shallow, hydrogen-like state. A state with no unpaired electron is spin-restricted. Each method has its own state of each charge, which is the lowest that it found, except that one with a spread carrier has to be 0.7 eV lower to count, and one with a carrier trapped elsewhere 0.5 eV. Charges that weren't tried can be lower, as the film itself can trap further carriers. A bond is any contact within 0.45 Å of the covalent radii's sum that no third atom bridges at over 80°. Formation energies have the Fermi level at the method's own valence edge, and exchange atoms with rhombohedral Sb and Ge. They leave out what the glass itself gained, where undoing the defect shows a gain. If the Sb held all the change, its formal valence would be the charge plus 4.", "charges_tried": ["+1", "0", "−1"], "sites": 6, "levels": [{"charges": "+1/0", "above_valence_edge_in_hse06_ev": {"mean": 3.26, "standard_deviation": 0.28, "sites": 6}, "below_conduction_edge_in_hse06_ev": {"mean": 1.96, "standard_deviation": 0.25, "sites": 6}, "above_valence_edge_by_site_in_hse06_ev": [3.7, 2.99, 3.48, 3.07, 3.06, 3.28], "above_valence_edge_in_r2scan_ev": {"mean": 2.29, "standard_deviation": 0.27, "sites": 6}}, {"charges": "0/−1", "above_valence_edge_in_hse06_ev": {"mean": 3.16, "standard_deviation": 0.35, "sites": 6}, "below_conduction_edge_in_hse06_ev": {"mean": 2.07, "standard_deviation": 0.4, "sites": 6}, "above_valence_edge_by_site_in_hse06_ev": [3.09, 2.89, 3.64, 3.23, 3.42, 2.67], "above_valence_edge_in_r2scan_ev": {"mean": 2.27, "standard_deviation": 0.34, "sites": 6}}, {"charges": "+1/−1", "above_valence_edge_in_hse06_ev": {"mean": 3.21, "standard_deviation": 0.24, "sites": 6}, "below_conduction_edge_in_hse06_ev": {"mean": 2.01, "standard_deviation": 0.26, "sites": 6}, "above_valence_edge_by_site_in_hse06_ev": [3.39, 2.94, 3.56, 3.15, 3.24, 2.97], "above_valence_edge_in_r2scan_ev": {"mean": 2.28, "standard_deviation": 0.23, "sites": 6}}], "vertical_levels": [{"from_charge": "+1", "to_charge": "0", "above_valence_edge_in_hse06_ev": {"mean": 4.77, "standard_deviation": 0.18, "sites": 6}, "below_conduction_edge_in_hse06_ev": {"mean": 0.46, "standard_deviation": 0.13, "sites": 6}, "above_valence_edge_by_site_in_hse06_ev": [5.11, 4.68, 4.8, 4.73, 4.66, 4.62]}, {"from_charge": "0", "to_charge": "+1", "above_valence_edge_in_hse06_ev": {"mean": 1.31, "standard_deviation": 0.34, "sites": 6}, "below_conduction_edge_in_hse06_ev": {"mean": 3.92, "standard_deviation": 0.4, "sites": 6}, "above_valence_edge_by_site_in_hse06_ev": [1.15, 1.02, 1.62, 1.24, 1.0, 1.82]}, {"from_charge": "0", "to_charge": "−1", "above_valence_edge_in_hse06_ev": {"mean": 4.86, "standard_deviation": 0.13, "sites": 6}, "below_conduction_edge_in_hse06_ev": {"mean": 0.36, "standard_deviation": 0.21, "sites": 6}, "above_valence_edge_by_site_in_hse06_ev": [4.79, 4.73, 4.98, 4.86, 4.74, 5.05]}, {"from_charge": "−1", "to_charge": "0", "above_valence_edge_in_hse06_ev": {"mean": 1.72, "standard_deviation": 0.43, "sites": 6}, "below_conduction_edge_in_hse06_ev": {"mean": 3.5, "standard_deviation": 0.49, "sites": 6}, "above_valence_edge_by_site_in_hse06_ev": [1.62, 1.15, 2.2, 1.77, 2.22, 1.38]}], "u_by_charge_in_hse06_ev": {"0": {"mean": -0.11, "standard_deviation": 0.42, "sites": 6}}, "states_in_hse06": [{"charge": "+1", "sites_where_it_is_the_lowest_of_the_charges_tried_somewhere_in_the_gap": 6, "sites_by_unpaired_electrons": {"0": 6}, "bonds_of_the_added_Sb": {"O": {"mean_number": 4.3, "mean_length_angstrom": 1.9}}, "formation_energy_in_r2scan_ev": {"mean": 0.03, "standard_deviation": 0.28, "sites": 6}}, {"charge": "0", "sites_by_where_its_carriers_lie": {"on or beside the defect": 6}, "sites_where_it_is_the_lowest_of_the_charges_tried_somewhere_in_the_gap": 3, "sites_by_unpaired_electrons": {"1": 6}, "sites_by_element_with_most_spin": {"Sb": 6}, "spin_on_the_added_Sb_where_the_state_has_unpaired_electrons": {"mean": 0.39, "standard_deviation": 0.02, "sites": 6}, "bonds_of_the_added_Sb": {"O": {"mean_number": 4.0, "mean_length_angstrom": 1.96}}, "formation_energy_in_r2scan_ev": {"mean": 2.32, "standard_deviation": 0.14, "sites": 6}}, {"charge": "−1", "sites_by_where_its_carriers_lie": {"on or beside the defect": 6}, "sites_where_it_is_the_lowest_of_the_charges_tried_somewhere_in_the_gap": 6, "sites_by_unpaired_electrons": {"0": 6}, "bonds_of_the_added_Sb": {"O": {"mean_number": 3.8, "mean_length_angstrom": 2.05}}, "formation_energy_in_r2scan_ev": {"mean": 4.59, "standard_deviation": 0.46, "sites": 6}}], "film": {"cells": 6, "atoms_in_a_cell": {"Ge": 36, "O": 72}, "atoms_of_all_its_cells_by_number_of_bonds_in_r2scan": {"Ge": {"4": 215, "5": 1}, "O": {"2": 431, "3": 1}}, "density_in_r2scan_rvv10_g_per_cm3": 3.62, "static_dielectric_constant_in_r2scan": 5.36, "electronic_dielectric_constant_in_r2scan": 2.6, "gap_in_hse06_ev": 5.22, "gap_in_r2scan_ev": 3.94, "cells_found_to_trap_one_hole_stably_with_nothing_added_in_hse06": "6 of 6", "level_of_that_hole_above_valence_edge_in_hse06_ev": {"mean": 0.5, "standard_deviation": 0.11, "sites": 6}, "cells_found_to_trap_one_electron_stably_with_nothing_added_in_hse06": "1 of 6"}, "run_times": ["a batch of r²SCAN relaxations in our DFT code, 82 runs (108 atoms): 17 to 1,049 s each on 16 vCPUs (AMD EPYC).", "a batch of r²SCAN single points in our DFT code, 6 runs (108 atoms): 11 to 20 s each on 16 vCPUs (AMD EPYC).", "a batch of HSE06 relaxations in our DFT code, 30 runs (108 atoms): 109 to 397 s each on 16 vCPUs (AMD EPYC).", "a batch of HSE06 single points in our DFT code, 12 runs (108 atoms): 38 to 974 s each on 16 vCPUs (AMD EPYC)."]}